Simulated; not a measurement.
{"formula": "C6H6CeNO8S", "space_group": "P-1", "property": "band gap", "method": {"name": "HSE06, without phonons or spin–orbit coupling", "program": "dft", "known_error": "We have no test on such magnets, and in our tests on 44 magnetic insulators of 3d metals HSE06 missed the measured gap by 0.7 eV on average."}, "notes": ["Coordinates of k are in the reciprocal axes of the conventional cell.", "The remaining notes are on the crystal's structure and ground state.", "r²SCAN leaves the 4f electron of trivalent Ce at the Fermi level, which can make an insulator a metal. A partly filled 4f shell has several states in r²SCAN, and a calculation can end in one that is up to 0.1 eV per atom above the lowest.", "r²SCAN+rVV10 can choose the wrong magnetic order, or give one to a crystal that really has none."], "caution": "The crystal's structure or ground state is in some doubt; see the notes after the results.", "structure": {"cell": {"a": 6.576, "b": 7.275, "c": 10.302, "alpha": 77.25, "beta": 86.26, "gamma": 92.04}, "sites": [["N", "2i", 0.1999, 0.1264, 0.3545], ["H", "2i", 0.1451, 0.4618, 0.777], ["H", "2i", 0.1842, 0.8448, 0.3499], ["H", "2i", 0.2233, 0.4057, 0.3633], ["H", "2i", 0.2943, 0.3252, 0.6092], ["H", "2i", 0.2693, 0.742, 0.5898], ["H", "2i", 0.3115, 0.6109, 0.8023], ["Ce", "2i", 0.3289, 0.2337, 0.0146], ["C", "2i", 0.2142, 0.9421, 0.4131], ["C", "2i", 0.2356, 0.2637, 0.4216], ["C", "2i", 0.2729, 0.2159, 0.5542], ["C", "2i", 0.2587, 0.8904, 0.5448], ["C", "2i", 0.2837, 0.0269, 0.6188], ["C", "2i", 0.3236, 0.9806, 0.7635], ["O", "2i", 0.039, 0.7367, 0.0066], ["O", "2i", 0.1049, 0.635, 0.2394], ["O", "2i", 0.1428, 0.1729, 0.233], ["O", "2i", 0.2869, 0.4792, 0.7974], ["O", "2i", 0.2639, 0.0956, 0.8294], ["O", "2i", 0.3316, 0.8743, 0.0921], ["O", "2i", 0.3371, 0.5596, 0.0664], ["O", "2i", 0.4195, 0.8342, 0.8071], ["S", "2i", 0.1958, 0.701, 0.1031]], "relaxed_in": "r²SCAN+rVV10", "starting_structure": "a measured one from the Crystallography Open Database"}, "values": {"band_gap_eV": 2.82, "gap_type": "direct", "valence_top_at": "zone-boundary point k = (0.5, 0, 0)", "conduction_bottom_at": "zone-boundary point k = (0.5, 0, 0)", "least_direct_gap_eV": 2.82}, "ground_state": {"method": "r²SCAN+rVV10", "program": "dft", "energy_above_hull_meV_per_atom": 206, "band_gap_eV": 0.6, "magnetic_order": "ferromagnetic", "kind_of_order_is_decided_in_this_method": false}, "notes_on_the_results": {"notes": ["Both edges belong to the majority spin.", "The valence bands are as high at Γ, to within 0.01 eV.", "The remaining notes are on the crystal's structure and ground state.", "The magnetic order is undecided, since the lowest states are too close to rank with confidence."]}, "run_times": {"this_property": ["HSE06 single point with band energies (46 atoms, 18 k-points, bands at 6 k-points, spin-polarised): 30 min on 16 vCPUs (AMD EPYC)."]}}